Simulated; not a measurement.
{"material": "amorphous SiO₂/largely crystalline HfO₂ with an oxide layer of 50% B and 50% In", "family": "dipole layers between amorphous silica and largely crystalline hafnia", "design": {"dopant": "B", "codopant": "In", "share": 50}, "added_cations_1e14_per_cm2": {"B": 3.63, "In": 3.63}, "method": "Learned potentials made this structure. NEP89 quenched the two films, and PET-MAD relaxed them, and then, with every mass set to 25 u, melted the middle of the stack at 5000 K, held it at 3200 K for 4.5 ps, cooled it to 1400 K in 9 ps and then to 100 K, and relaxed it. r²SCAN at 500 eV (PAW, Γ point, dipole correction) then relaxed it for up to 12 steps, towards 0.12 eV/Å. Atoms tagged 0 stayed where the potentials put them, and those tagged 2 moved as one body. The undoped stacks' and crystalline oxides' values were calculated beforehand in the DFT code, with the same PAW files. A threshold shift is the vacuum step of a blank, which is the same stack with a layer of HfO₂, less this stack's.", "check_against_measurements": "This method missed its check: for six elements, differences between mean shifts were 0.32 V off, where 0.25 was allowed and predicting no change gives 0.44. That supports a large change's direction, and not its size. The other quantities are unchecked. No measured shift was compared for B. No measured shift was compared for In.", "limits": "There is no silicon channel, gate metal or fixed charge, and the layer was put at the interface by hand. The potentials have no explicit long-range electrostatics. PET-MAD's energies favour large dipoles more than r²SCAN's do, so it probably exaggerates differences between layers. The slab's free faces can set its gap. The melt's height is fixed by an assumed volume for each oxide, which the added thickness mostly repeats.", "note": "This is one small glass. Its step scatters from glass to glass by 0.6 to 1.2 V, depending on the layer, so only the mean of many is a prediction. A state's shares are as the DFT code divides it among the atoms, and another division would give other shares.", "zero_of_the_shifts": "The blank only adds HfO₂ to HfO₂, which should shift nothing, yet its vacuum step lies 0.26 ± 0.05 V from that of the stack with no layer, for an unknown cause. So the zero of these shifts is unsure by about that much, and those from the blank were mostly more negative than the measured ones. This layer's mean shift is negative from the blank and positive from the stack with no layer, so the calculation doesn't show which way it moves a threshold.", "threshold_shift_of_all_cells_V": {"mean": -0.071, "standard_error": 0.074, "cells": 126, "mean_from_the_stack_with_no_layer": 0.189}, "r2SCAN": {"vacuum_step_hafnia_less_silica_eV": -1.518, "slab_gap_eV": 3.314, "highest_filled_state_shares": {"O": 0.94, "Si": 0.0, "Hf": 0.04, "B": 0.01, "In": 0.0}, "lowest_empty_state_shares": {"O": 0.48, "Si": 0.02, "Hf": 0.05, "B": 0.01, "In": 0.44}, "threshold_shift_V": -0.343, "largest_force_left_eV_per_angstrom": 0.362, "dopants": {"B": {"effective_coordination_number": 2.97, "oxygen_bond_angstrom": 1.371, "share_of_its_oxygens_on_Si": 0.17, "share_of_its_oxygens_on_Hf": 0.75}, "In": {"effective_coordination_number": 4.51, "oxygen_bond_angstrom": 2.107, "share_of_its_oxygens_on_Si": 0.5, "share_of_its_oxygens_on_Hf": 0.56}}, "Si_O_Si_bridges": 43, "oxygens_on_one_Si": 10, "O_O_bonds": 0}, "structure_from_the_learned_potentials": {"cell_angstrom": [10.5, 10.5, 29.0], "elements": "O O O O Si O Si O O O O O Si O O Si Si Si O Si Si O O O Si O Si O O Si O O O Si O O O O O Si Si O O Si O O O O O Si Si O O O O O O Si Si O Si O O O Si Si O O Si O O Si O Hf Hf O O O O O O O O O O O O Hf O O Hf Hf O O O Hf Hf O O Hf O Hf Hf O Hf Hf Hf Hf O O Hf O Hf O O O O O O O O O O Hf O O O O Hf Hf Hf Hf O O O O Hf O Hf O O Hf O O B O In B O O O O O O In B O O In O O B In O", "tags": "01001111001000010100011011110001001000001110110010001011111100011010110121211222221112211222122211121112112111222212111121112122211212222221211111111111111111111111", "positions_angstrom": [[7.958, 3.794, 7.754], [6.28, 8.968, 10.208], [5.118, 6.359, 5.454], [9.864, 5.05, 6.203], [2.963, 9.546, 9.726], [1.01, 2.779, 9.988], [3.835, 4.695, 10.682], [3.861, 1.456, 13.253], [9.252, 0.925, 7.906], [0.346, 1.408, 5.773], [1.069, 3.845, 14.747], [6.62, 9.999, 7.768], [1.799, 3.466, 8.717], [5.679, 4.941, 7.543], [5.818, 0.955, 5.595], [10.414, 7.16, 12.355], [1.825, 1.175, 6.45], [2.909, 7.283, 11.967], [1.164, 7.209, 6.661], [4.845, 2.131, 6.146], [5.746, 4.946, 5.91], [6.609, 3.92, 9.835], [5.465, 0.848, 11.296], [1.703, 10.051, 6.456], [0.994, 1.294, 10.722], [1.433, 7.671, 12.494], [6.652, 5.424, 10.549], [5.055, 5.765, 10.414], [5.318, 7.782, 7.784], [0.31, 5.913, 7.235], [3.46, 8.271, 6.109], [0.871, 1.529, 12.296], [8.858, 8.914, 8.935], [5.643, 9.071, 8.717], [3.265, 8.385, 10.824], [2.117, 8.838, 8.534], [7.311, 4.863, 5.446], [4.976, 3.59, 5.394], [1.847, 2.175, 7.738], [2.095, 8.552, 6.936], [9.024, 7.333, 9.462], [7.047, 8.204, 14.15], [7.724, 0.652, 9.967], [9.296, 1.217, 6.276], [2.803, 5.719, 11.434], [3.213, 4.022, 9.341], [4.357, 10.012, 9.035], [9.771, 6.56, 8.26], [6.939, 5.459, 12.169], [6.4, 3.652, 8.227], [5.002, 7.804, 6.184], [8.697, 2.614, 5.7], [9.934, 7.18, 10.804], [8.28, 0.032, 5.727], [8.465, 10.155, 14.679], [7.6, 9.871, 12.2], [3.95, 7.428, 13.209], [9.032, 0.038, 9.229], [6.725, 10.375, 10.959], [10.345, 5.713, 13.083], [6.719, 10.214, 6.131], [3.318, 1.574, 5.872], [5.481, 2.404, 7.656], [10.285, 0.339, 10.198], [8.228, 9.123, 13.472], [8.514, 4.124, 6.258], [2.318, 0.39, 10.349], [6.064, 8.851, 5.506], [5.046, 2.111, 12.255], [7.628, 6.496, 9.776], [1.253, 4.799, 7.968], [10.215, 4.651, 14.308], [6.24, 2.436, 21.782], [8.918, 9.379, 19.299], [7.705, 2.433, 23.175], [10.257, 9.641, 17.856], [7.75, 8.872, 17.408], [0.987, 5.936, 21.786], [0.987, 9.44, 21.782], [0.99, 2.439, 21.792], [8.963, 9.449, 21.585], [3.751, 7.69, 23.541], [7.292, 0.204, 19.423], [10.167, 4.425, 19.952], [3.76, 2.862, 17.752], [6.557, 4.181, 23.604], [3.714, 9.45, 21.586], [1.103, 0.51, 17.952], [5.264, 9.718, 18.501], [3.749, 4.188, 23.552], [5.127, 7.684, 22.076], [7.71, 5.933, 23.174], [6.904, 3.346, 16.341], [1.312, 7.688, 23.594], [8.965, 2.437, 21.593], [5.121, 0.686, 22.074], [4.99, 4.229, 16.482], [9.508, 8.235, 13.13], [4.765, 4.022, 20.008], [10.371, 0.689, 22.077], [2.419, 0.546, 19.556], [2.005, 3.459, 16.696], [3.408, 9.241, 19.427], [6.562, 7.684, 23.6], [4.086, 5.777, 19.372], [6.254, 7.839, 18.249], [7.71, 9.438, 23.171], [3.118, 2.644, 19.603], [10.05, 0.724, 19.861], [2.608, 9.566, 17.512], [2.459, 5.936, 23.171], [6.237, 9.435, 21.786], [2.458, 2.437, 23.18], [8.997, 4.188, 23.548], [6.285, 5.846, 18.493], [1.306, 0.686, 23.604], [8.774, 2.337, 17.506], [1.162, 2.562, 18.481], [9.132, 3.546, 13.946], [7.678, 3.774, 19.611], [8.996, 0.685, 23.55], [9.379, 6.0, 17.989], [2.342, 4.628, 19.587], [8.119, 5.662, 19.593], [6.554, 0.686, 23.6], [2.468, 7.352, 19.274], [3.748, 0.689, 23.548], [1.309, 4.19, 23.606], [10.374, 7.689, 22.072], [9.276, 2.624, 19.409], [0.878, 6.057, 19.262], [10.373, 4.185, 22.08], [10.294, 7.626, 19.977], [8.964, 5.939, 21.588], [9.002, 7.69, 23.542], [3.717, 5.934, 21.588], [2.458, 9.441, 23.17], [3.714, 2.441, 21.594], [5.122, 4.182, 22.08], [6.318, 2.426, 13.119], [6.238, 5.932, 21.789], [6.892, 9.779, 15.83], [4.882, 7.68, 19.897], [2.779, 10.312, 14.431], [4.004, 0.367, 14.1], [9.67, 5.508, 15.629], [7.199, 3.877, 14.13], [5.95, 0.192, 19.29], [5.839, 5.244, 14.893], [3.556, 3.519, 15.386], [6.959, 1.032, 16.668], [3.872, 5.58, 17.385], [5.106, 10.373, 14.71], [7.675, 7.727, 19.696], [1.668, 1.814, 14.068], [10.1, 5.569, 16.905], [0.917, 5.249, 17.259], [4.301, 3.413, 11.607], [3.652, 9.059, 15.841], [5.392, 8.178, 16.348], [5.02, 0.929, 19.98], [7.564, 2.23, 16.854], [5.822, 6.72, 13.47], [1.428, 1.57, 16.141]]}, "structure_after_r2SCAN": {"cell_angstrom": [10.5, 10.5, 29.0], "elements": "O O O O Si O Si O O O O O Si O O Si Si Si O Si Si O O O Si O Si O O Si O O O Si O O O O O Si Si O O Si O O O O O Si Si O O O O O O Si Si O Si O O O Si Si O O Si O O Si O Hf Hf O O O O O O O O O O O O Hf O O Hf Hf O O O Hf Hf O O Hf O Hf Hf O Hf Hf Hf Hf O O Hf O Hf O O O O O O O O O O Hf O O O O Hf Hf Hf Hf O O O O Hf O Hf O O Hf O O B O In B O O O O O O In B O O In O O B In O", "tags": "01001111001000010100011011110001001000001110110010001011111100011010110121211222221112211222122211121112112111222212111121112122211212222221211111111111111111111111", "positions_angstrom": [[7.958, 3.794, 7.754], [6.293, 9.006, 10.203], [5.118, 6.359, 5.454], [9.864, 5.05, 6.203], [2.958, 9.566, 9.719], [0.979, 2.786, 9.955], [3.805, 4.735, 10.658], [3.685, 1.294, 12.904], [9.252, 0.925, 7.906], [0.346, 1.408, 5.773], [0.779, 3.832, 14.545], [6.62, 9.999, 7.768], [1.799, 3.466, 8.717], [5.679, 4.941, 7.543], [5.818, 0.955, 5.595], [10.316, 7.264, 12.319], [1.825, 1.175, 6.45], [2.804, 7.321, 11.939], [1.164, 7.209, 6.661], [4.845, 2.131, 6.146], [5.746, 4.946, 5.91], [6.581, 3.944, 9.836], [5.511, 0.954, 11.156], [1.703, 10.051, 6.456], [0.957, 1.288, 10.66], [1.339, 7.754, 12.416], [6.595, 5.454, 10.542], [5.005, 5.804, 10.346], [5.318, 7.782, 7.784], [0.31, 5.913, 7.235], [3.46, 8.271, 6.109], [0.719, 1.534, 12.205], [8.858, 8.914, 8.935], [5.643, 9.071, 8.717], [3.276, 8.426, 10.849], [2.117, 8.838, 8.534], [7.311, 4.863, 5.446], [4.976, 3.59, 5.394], [1.847, 2.175, 7.738], [2.095, 8.552, 6.936], [8.976, 7.34, 9.428], [6.97, 8.202, 13.931], [7.745, 0.695, 9.901], [9.296, 1.217, 6.276], [2.77, 5.768, 11.407], [3.203, 4.035, 9.328], [4.357, 10.012, 9.035], [9.771, 6.56, 8.26], [6.787, 5.505, 12.179], [6.4, 3.652, 8.227], [5.002, 7.804, 6.184], [8.697, 2.614, 5.7], [9.837, 7.28, 10.79], [8.28, 0.032, 5.727], [8.167, 10.214, 14.66], [7.644, 9.98, 12.128], [3.709, 7.438, 13.309], [9.036, 0.025, 9.204], [6.743, 10.443, 10.896], [10.265, 5.782, 12.938], [6.719, 10.214, 6.131], [3.318, 1.574, 5.872], [5.481, 2.404, 7.656], [10.315, 0.269, 10.133], [8.162, 9.195, 13.416], [8.514, 4.124, 6.258], [2.315, 0.422, 10.304], [6.064, 8.851, 5.506], [4.94, 2.093, 12.173], [7.584, 6.506, 9.754], [1.253, 4.799, 7.968], [9.97, 4.564, 13.944], [5.735, 2.129, 21.31], [8.501, 9.057, 18.818], [7.199, 2.127, 22.702], [9.884, 9.345, 17.403], [7.362, 8.609, 17.027], [0.481, 5.629, 21.313], [0.482, 9.134, 21.309], [0.484, 2.132, 21.319], [8.457, 9.142, 21.112], [3.246, 7.383, 23.068], [6.846, -0.13, 19.02], [9.664, 4.178, 19.485], [3.338, 2.484, 17.377], [6.052, 3.875, 23.132], [3.209, 9.144, 21.113], [0.708, 0.241, 17.392], [4.902, 9.413, 17.877], [3.244, 3.881, 23.079], [4.622, 7.378, 21.603], [7.204, 5.626, 22.701], [6.668, 3.197, 16.025], [0.807, 7.382, 23.121], [8.46, 2.13, 21.12], [4.616, 0.38, 21.602], [4.632, 3.815, 16.083], [9.499, 8.35, 13.182], [4.253, 3.743, 19.561], [9.866, 0.382, 21.604], [1.945, 0.247, 19.048], [1.62, 3.418, 16.46], [3.027, 9.023, 18.876], [6.057, 7.377, 23.128], [3.612, 5.485, 18.864], [5.841, 7.51, 17.766], [7.204, 9.131, 22.698], [2.599, 2.326, 19.161], [9.566, 0.401, 19.428], [2.266, 9.275, 16.966], [1.954, 5.629, 22.698], [5.731, 9.129, 21.313], [1.952, 2.131, 22.707], [8.492, 3.881, 23.075], [5.665, 5.499, 17.972], [0.8, 0.379, 23.131], [8.448, 1.95, 17.046], [0.645, 2.29, 18.111], [8.947, 3.521, 13.345], [7.233, 3.404, 19.058], [8.491, 0.379, 23.077], [8.729, 5.743, 17.534], [1.847, 4.323, 18.997], [7.609, 5.291, 19.158], [6.049, 0.38, 23.127], [2.027, 7.06, 18.786], [3.242, 0.382, 23.075], [0.803, 3.883, 23.133], [9.869, 7.382, 21.6], [8.904, 2.295, 18.934], [0.414, 5.827, 18.842], [9.868, 3.879, 21.607], [9.813, 7.37, 19.51], [8.459, 5.632, 21.116], [8.496, 7.383, 23.069], [3.211, 5.627, 21.116], [1.953, 9.134, 22.697], [3.209, 2.134, 21.121], [4.616, 3.876, 21.607], [6.022, 2.338, 13.283], [5.733, 5.625, 21.316], [6.482, 9.685, 15.561], [4.429, 7.407, 19.377], [2.518, 10.195, 14.057], [3.757, 0.182, 13.728], [9.125, 5.274, 15.21], [7.085, 3.901, 13.897], [5.533, -0.17, 18.789], [5.485, 5.027, 14.694], [3.179, 3.12, 14.975], [6.352, 0.921, 16.469], [3.236, 5.043, 16.871], [4.844, 10.119, 14.301], [7.194, 7.36, 19.228], [1.699, 1.854, 13.869], [9.514, 5.363, 16.498], [0.338, 5.116, 16.872], [4.264, 3.466, 11.589], [3.27, 8.64, 15.217], [5.074, 7.792, 15.791], [4.507, 0.433, 19.494], [7.172, 2.008, 16.521], [5.626, 6.732, 13.626], [1.073, 1.467, 15.805]]}, "run_times": ["melt and quench of 2 cells with the learned potential PET-MAD, 64 runs (164 atoms): 2,041 to 6,182 s each on 4 vCPUs (AMD EPYC, Intel Xeon).", "r²SCAN relaxation, 128 runs (164 atoms): 115 to 1,090 s each on 16 vCPUs (AMD EPYC, Intel Xeon).", "HSE06 single point, 4 runs (164 atoms): 442 to 849 s each on 16 vCPUs (AMD EPYC, Intel Xeon)."]}